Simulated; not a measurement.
{"title": "First ligand exchange, on α-cristobalite SiO₂(101) with 4.9 NH₂ per nm²: Hf(NEtMe)₄ binds at N–H and loses NEtMe as HNEtMe", "sort": "first ligand exchange", "process": "Steps of this sort occur in a precursor's half-cycle of atomic layer deposition. These molecules and this surface are one of many combinations that were calculated for comparison, and need not be a working process.", "equation": "N–H* + Hf(NEtMe)₄ → N–Hf(NEtMe)₃* + HNEtMe", "notation": "A star marks what is bound to the surface. NEtMe is ethylmethylamido.", "surface": "α-cristobalite SiO₂(101) with 4.9 NH₂ per nm²", "molecules": ["Hf(NEtMe)₄, tetrakis(ethylmethylamido)hafnium (TEMAH)", "HNEtMe, ethylmethylamine"], "series": [{"series": "on several surfaces: Hf(NEtMe)₄ binds at X–H and loses NEtMe as HNEtMe", "what_changes": "the surface", "here": "α-cristobalite SiO₂(101) with 4.9 NH₂ per nm²"}, {"series": "on α-cristobalite SiO₂(101) with 4.9 NH₂ per nm²: HfL₄ binds at N–H and loses L as HL", "what_changes": "the ligand L", "here": "NEtMe"}], "method": {"slab": "The slab was cut from the bulk crystal, with two sheets of tetrahedra. Its lowest layers are held at the bulk's places, and their cut bonds are capped with H. Its top was annealed with the learned potential PET-MAD-S 1.6, and r²SCAN+rVV10 then chose among several forms. The cell has r²SCAN+rVV10's own lattice constants. Its top sheet keeps the crystal's tilts. In r²SCAN+rVV10 another pattern of tilts is lower, by 9 meV for each NH₂. For this record DFT relaxed all but the 40 held atoms of the slab's 120 (Si₃₂N₈H₂₄O₅₆), in a periodic cell of 12.86 by 12.86 Å at 99° (1.63 nm²) that is 27.5 Å high.", "dft": "Plane-wave PAW DFT in our DFT code, with a cutoff of 540 eV (around which the plane waves fade out), the Γ point alone, Gaussian smearing of 0.01 eV and a dipole correction. Each gas is one molecule in a box, at the same cutoff. Structures were converged on r²SCAN+rVV10's own forces, to 0.03 eV/Å unless a doubt says otherwise, by our optimiser, in which a learned potential only chooses the next point. Each energy is then a single point with a search for lower electronic states, magnetic ones included. The values in HSE06-D3(BJ), rev-vdW-DF2, RPBE and ωB97M-V are such single points on r²SCAN+rVV10's structures, and not those methods' own minima or saddles. RPBE has no dispersion term, so can put a state that dispersion binds, as it does a large adsorbed molecule, far too high.", "search": "Paths were searched with the potential PET-MAD (PET-MAD-S 1.6, learned from r²SCAN without spin), with D3(BJ) added. From 16 choices of reacting atoms it relaxed 267 poses with the bonds half made, tried to climb from 34 of them to saddles, and drove the bonds from 20 other starts, and found 48 paths, repeats included. The choices were of these sorts: at an NH₂ bonded to one Si, with that group's own hydrogen; at an NH₂ bonded to one Si, with the proton of a neighbour, an NH₂ bonded to one Si; at an NH₂ bonded to one Si, with that group's own hydrogen, from a start that also touches an NH₂ bonded to one Si. A second learned potential made 192 further searches for saddles and relaxed 200 poses of the adsorbed gas. 7 of the lowest paths were then tried in DFT. The record gives one that runs downhill from the gas if there is one, and otherwise the lowest, preferring those without side reactions. Each saddle has a negative curvature in DFT, and was followed down on both sides. A lower path, or another reaction altogether, may exist. Any barrier between the gas and the path's start wasn't searched for in DFT.", "zero_point_terms": "They are harmonic, from the vibrations of 16 atoms at and around the reacting bonds, with all the others held. Each is for r²SCAN+rVV10's own states, and needn't suit a method whose value is between others. None is given for a value whose free molecule isn't wholly among those atoms.", "warnings": "The optimiser's points go through the program's interface for dynamics, which can warn of a trajectory's energy whenever the search jumps to an unrelated structure. A real change of electronic state at a given structure shows against its single point, and is then listed as a doubt."}, "known_errors": ["This sort of step missed our check against measurements. Against 4 measured apparent activation energies, of silanes with silica's OH and of water with Al–CH₃, with zero-point terms added, r²SCAN+rVV10 was off by 0.27 eV on average (31% of their mean size), and too low in 2. On the same structures the error was 0.26 eV (30%) in HSE06-D3(BJ), 0.28 eV (33%) in rev-vdW-DF2, 0.48 eV (56%) in RPBE. Of 5 differences over 0.3 eV between those cases, r²SCAN+rVV10 had the right sign in 3, and was off by 0.45 eV (55%) on average. One reference was measured in supercritical CO₂, and one is our slope through two measured rates. No barrier of a metal precursor, or on a nitride, was checked. As a rough test of energies, one molecule's ligand exchanges in r²SCAN+rVV10 released this share of a whole cycle's measured heat, which includes the film's condensation: 72% for Al₂O₃.", "In 97 random steps of this kind, searched with one potential, a second search with twice the tries found a path more than 0.1 eV lower, or one with no barrier, in 16, where barriers averaged 0.9 eV. Three slower ones hadn't ended, and neither search can find a mechanism that wasn't among its routes.", "On our structures, mostly of non-metals, VASP's single points repeated 133 of r²SCAN+rVV10's barriers to 0.008 eV on average (1% of their mean size), and 159 reaction energies to 0.012 eV (1%). A finer k-mesh moved such values by under 0.01 eV on average (under 1%), and by 0.17 eV at most.", "Energies are electronic ones, extrapolated to no smearing, with no zero-point, thermal or entropy terms and no spin–orbit coupling. They hold for this slab and coverage, and the slab's size wasn't varied for this case."], "reacting_bonds": {"site_and_mechanism": "at an NH₂ bonded to one Si, with that group's own hydrogen", "bonds_to_form": ["H120–N124", "Hf121–N112"], "bonds_to_break": ["N112–H120"], "bonds_free_to_break_or_stay": ["Hf121–N124"]}, "outcome": "One saddle was found on the path.", "values": [{"quantity": "barrier", "definition": "The energy of the saddle less that of the adsorbed complex. The path itself starts 0.11 eV above the latter, and no barrier between those two was calculated.", "eV": null}, {"quantity": "saddle's energy from the gas", "definition": "The energy of the saddle less that of the reactants apart. It's negative where the saddle lies below the gas's level.", "eV": null}, {"quantity": "reverse barrier", "definition": "The energy of the saddle less that of the path's end.", "eV": {"r²SCAN+rVV10": 0.56, "HSE06-D3(BJ)": 0.54, "rev-vdW-DF2": 0.51, "RPBE": 0.41, "ωB97M-V": 0.74}, "agreement": "The slab's 4 methods with dispersion span 0.23 eV, or 41% of r²SCAN+rVV10's value.", "zero_point_term_to_add_eV": {"r²SCAN+rVV10": -0.16}}, {"quantity": "largest rise", "definition": "Each method's own largest rise from one state to a later one, between the reactants and the products, among the states that it calculated. In r²SCAN+rVV10 it's from the adsorbed complex to the saddle.", "eV": null}, {"quantity": "adsorption energy", "definition": "The energy of the adsorbed complex less that of the reactants apart. It's negative where the gas binds, before it reacts. Only places near the reacting sites were searched.", "eV": {"r²SCAN+rVV10": -0.97, "HSE06-D3(BJ)": -1.03, "rev-vdW-DF2": -0.84, "RPBE": 0.64, "ωB97M-V": -1.02}, "agreement": "The slab's 4 methods with dispersion agree on the sign, and span 0.19 eV, or 20% of r²SCAN+rVV10's value. RPBE, without dispersion, has the opposite sign to r²SCAN+rVV10."}, {"quantity": "reaction energy", "definition": "The energy of the products apart less that of the reactants apart. It's negative where the step releases energy. The surface after was relaxed from this path's end, and may not be in its lowest form.", "eV": {"r²SCAN+rVV10": -0.73, "HSE06-D3(BJ)": -0.85, "rev-vdW-DF2": -0.6, "RPBE": 0.21, "ωB97M-V": -0.79}, "agreement": "The slab's 4 methods with dispersion agree on the sign, and span 0.25 eV, or 34% of r²SCAN+rVV10's value. RPBE, without dispersion, has the opposite sign to r²SCAN+rVV10."}, {"quantity": "reaction energy to the lowest product found", "definition": "The same equation's energy, to the lowest product of a separate search over sites and conformers, which a learned potential proposed and DFT relaxed. No path to that product was calculated. This case's series take this value. Its route or site, before it relaxed: at an NH₂ bonded to one Si, with that group's own hydrogen, from a start that also touches an NH₂ bonded to one Si. In it N99 is bonded to H107, H103, Si75 and Hf121; N112 is bonded to H116, Si84 and Hf121; Hf121 is bonded to N124, N160, N148, N112 and N99. It's the lower of the two in r²SCAN+rVV10, but in RPBE the product of the plain reaction energy lies lower.", "eV": {"r²SCAN+rVV10": -0.91, "HSE06-D3(BJ)": -1.0, "rev-vdW-DF2": -0.74, "RPBE": 0.41, "ωB97M-V": -1.0}, "agreement": "The slab's 4 methods with dispersion agree on the sign, and span 0.26 eV, or 29% of r²SCAN+rVV10's value. RPBE, without dispersion, has the opposite sign to r²SCAN+rVV10."}, {"quantity": "reaction energy before anything leaves", "definition": "The energy of the path's end less that of the reactants apart.", "eV": {"r²SCAN+rVV10": -0.96, "HSE06-D3(BJ)": -0.95, "rev-vdW-DF2": -0.68, "RPBE": 1.42, "ωB97M-V": -1.11}, "agreement": "The slab's 4 methods with dispersion agree on the sign, and span 0.43 eV, or 45% of r²SCAN+rVV10's value. RPBE, without dispersion, has the opposite sign to r²SCAN+rVV10."}, {"quantity": "desorption energy of what leaves", "definition": "The energy of the products apart less that of the path's end. It includes the surface's relaxation afterwards, and no barrier to it was searched for.", "eV": {"r²SCAN+rVV10": 0.23, "HSE06-D3(BJ)": 0.1, "rev-vdW-DF2": 0.08, "RPBE": -1.21, "ωB97M-V": 0.32}, "agreement": "The slab's 4 methods with dispersion agree on the sign, and span 0.24 eV, or 104% of r²SCAN+rVV10's value. RPBE, without dispersion, has the opposite sign to r²SCAN+rVV10."}], "rate_constants": {"about": "log₁₀ of rates in s⁻¹ over one saddle at one site, by harmonic transition-state theory. Each takes its method's energies, and r²SCAN+rVV10's quantum vibrations of the atoms that the zero-point terms cover, with those under 50 cm⁻¹ raised to that. The spread is that of the methods with dispersion. It isn't the whole error, since tunnelling, other paths, anharmonic motion and the other atoms' entropy are left out. None is given where a barrier is too low for the theory, or from a molecule that the method binds by under 3kT. They haven't been checked against measurements, and aren't rates of growth or etching.", "tables": [{"of": "Backwards from the path's end over the saddle. The molecule can desorb instead, so this doesn't rank gases by how readily they react.", "rates": [{"celsius": 100, "log10_per_second": {"r²SCAN+rVV10": 7.2, "HSE06-D3(BJ)": null, "rev-vdW-DF2": null, "RPBE": null, "ωB97M-V": 4.8}}, {"celsius": 200, "log10_per_second": {"r²SCAN+rVV10": 8.5, "HSE06-D3(BJ)": null, "rev-vdW-DF2": null, "RPBE": null, "ωB97M-V": 6.6}}, {"celsius": 300, "log10_per_second": {"r²SCAN+rVV10": 9.3, "HSE06-D3(BJ)": null, "rev-vdW-DF2": null, "RPBE": null, "ωB97M-V": 7.7}}, {"celsius": 400, "log10_per_second": {"r²SCAN+rVV10": 9.8, "HSE06-D3(BJ)": null, "rev-vdW-DF2": null, "RPBE": null, "ωB97M-V": 8.5}}]}]}, "states": {"about": "All of these are r²SCAN+rVV10's, unless a key names another method. An atom's number is its place in the cell, and a bonded neighbour is any atom within about 1.3 times the sum of the covalent radii, which at a saddle can be a mere contact. Energies count from the surface before the step, with any arriving gas far away. An imaginary wavenumber is from DFT's curvature along a direction that the optimiser's model gave, so its size is a lower limit. Stiff vibrations are the harmonic ones above 1300 cm⁻¹, of the atoms around the reacting bonds alone. A slab's gap and edges are those of the whole thin slab at its k-points, surface states and underside included, so they aren't the material's own. Where a molecule has no bound empty level, its LUMO is a state of its box. The dipole is the whole cell's, and is positive where its positive end is on top.", "in_order": [{"state": "the surface before the step", "is": "a minimum", "lengths_Å": {"N112–H120": 1.01}, "stiff_vibrations_per_cm": [1569, 3488, 3639], "bonded_neighbours_Å": {"N112": "H120 1.01, H116 1.01, Si84 1.71", "H120": "N112 1.01"}, "bader_charges_e": {"N112": -1.59, "H120": 0.39}, "gap_eV": {"r²SCAN+rVV10": 5.43, "HSE06-D3(BJ)": 6.09}, "band_edges_from_the_vacuum_eV": {"r²SCAN+rVV10": {"highest_filled": -5.94, "lowest_empty": -0.5}, "HSE06-D3(BJ)": {"highest_filled": -6.7, "lowest_empty": -0.61}}, "dipole_e_Å": 1.29}, {"state": "the arriving gas", "is": "a molecule of HfC₁₂H₃₂N₄", "lengths_Å": {"Hf121–N124": 2.04}, "bonded_neighbours_Å": {"Hf121": "N136 2.03, N124 2.04, N160 2.05, N148 2.05", "N124": "C125 1.45, C123 1.45, Hf121 2.04"}, "bader_charges_e": {"Hf121": 2.41, "N124": -1.27}, "homo_lumo_gap_eV": {"r²SCAN+rVV10": 4.32, "HSE06-D3(BJ)": 4.78}}, {"state": "the adsorbed complex", "is": "a minimum off the path, the lowest that was found with the gas whole, which may lie at another site", "energy_eV": -0.97, "lengths_Å": {"Hf121–N124": 2.04, "Hf121–H120": 3.09, "N148–H120": 2.37}, "bonded_neighbours_Å": {"H120": "N112 1.01", "Hf121": "N136 2.03, N124 2.04, N148 2.04, N160 2.05, C149 2.86", "N124": "C125 1.45, C123 1.45, Hf121 2.04", "N148": "C147 1.45, C149 1.46, Hf121 2.04"}, "bader_charges_e": {"H120": 0.4, "Hf121": 2.4, "N124": -1.26, "N148": -1.27, "sum over the atoms from the gas": 0.01}, "gap_eV": {"r²SCAN+rVV10": 3.97, "HSE06-D3(BJ)": 4.48}, "dipole_e_Å": 1.12}, {"state": "the path's start", "is": "a minimum", "energy_eV": -0.86, "lengths_Å": {"H120–N124": 2.24, "Hf121–N112": 3.8, "N112–H120": 1.02, "Hf121–N124": 2.05}}, {"state": "the saddle", "is": "a saddle", "energy_eV": -0.4, "lengths_Å": {"H120–N124": 1.33, "Hf121–N112": 2.44, "N112–H120": 1.29, "Hf121–N124": 2.22}, "angles_deg": {"N112–H120–N124": 157, "Hf121–N124–H120": 72, "H120–N112–Hf121": 64, "N124–Hf121–N112": 66}, "imaginary_wavenumber_per_cm": 1041, "bonded_neighbours_Å": {"N112": "H116 1.02, H120 1.29, Si84 1.71, Hf121 2.44", "H120": "N112 1.29, N124 1.33, Hf121 2.21", "Hf121": "N136 2.02, N160 2.05, N148 2.06, N124 2.22, N112 2.44, H120 2.21", "N124": "H120 1.33, C125 1.46, C123 1.47, Hf121 2.22"}, "bader_charges_e": {"N112": -1.75, "H120": 0.46, "Hf121": 2.46, "N124": -1.23}, "gap_eV": {"r²SCAN+rVV10": 3.73, "HSE06-D3(BJ)": 4.27}, "dipole_e_Å": 0.99}, {"state": "the path's end", "is": "a minimum", "energy_eV": -0.96, "lengths_Å": {"H120–N124": 1.02, "Hf121–N112": 2.17, "N112–H120": 2.52, "Hf121–N124": 2.41}, "bonded_neighbours_Å": {"N112": "H116 1.03, Si84 1.68, Hf121 2.17", "H120": "N124 1.02", "Hf121": "N160 2.04, N136 2.04, N148 2.12, N112 2.17, N124 2.41, C161 2.82", "N124": "H120 1.02, C125 1.47, C123 1.51, Hf121 2.41"}, "bader_charges_e": {"N112": -1.83, "H120": 0.4, "Hf121": 2.47, "N124": -1.1}, "gap_eV": {"r²SCAN+rVV10": 3.44, "HSE06-D3(BJ)": 3.98}, "dipole_e_Å": 1.0}, {"state": "the surface after the step", "is": "a minimum", "lengths_Å": {"Hf121–N112": 2.06}, "stiff_vibrations_per_cm": [3330], "bonded_neighbours_Å": {"N112": "H116 1.03, Si84 1.70, Hf121 2.06", "Hf121": "N136 2.01, N148 2.03, N160 2.05, N112 2.06"}, "bader_charges_e": {"N112": -1.84, "Hf121": 2.42}, "gap_eV": {"r²SCAN+rVV10": 4.02, "HSE06-D3(BJ)": 4.55}, "band_edges_from_the_vacuum_eV": {"r²SCAN+rVV10": {"highest_filled": -4.68, "lowest_empty": -0.66}, "HSE06-D3(BJ)": {"highest_filled": -5.3, "lowest_empty": -0.75}}, "dipole_e_Å": 1.21}, {"state": "the leaving gas", "is": "a molecule of C₃H₉N", "lengths_Å": {"H120–N124": 1.01}, "bonded_neighbours_Å": {"H120": "N124 1.01", "N124": "H120 1.01, C125 1.45, C123 1.45"}, "bader_charges_e": {"H120": 0.33, "N124": -1.03}, "homo_lumo_gap_eV": {"r²SCAN+rVV10": 5.15, "HSE06-D3(BJ)": 5.6}}]}, "structures": {"about": "Positions in Å of the reacting groups and the atoms that hold them, with the vacuum along +z. The slab is periodic in its plane, so two bonded atoms may be printed a cell apart. The minima and saddles are r²SCAN+rVV10's.", "the path's start": "Si84 -0.30 5.92 12.77; N112 -0.59 5.13 14.26; H116 -1.55 4.78 14.28; H120 -0.49 5.71 15.09; Hf121 0.65 6.14 17.71; C122 -1.02 9.63 16.11; C123 -0.74 8.19 15.66; N124 -0.81 7.20 16.73; C125 -2.16 6.99 17.23; H126 -2.00 9.72 16.59; H127 -0.28 9.96 16.84; H128 -1.01 10.30 15.26; H129 0.25 8.14 15.21; H130 -1.46 7.93 14.87; H131 -2.15 6.31 18.09; H132 -2.63 7.92 17.58; H133 -2.81 6.56 16.46; C134 3.06 9.03 16.41; C135 3.31 7.73 17.16; N136 2.38 6.67 16.80; C137 2.76 5.97 15.58; H138 2.11 9.46 16.72; H139 3.02 8.87 15.33; H140 3.85 9.76 16.61; H141 4.35 7.38 16.98; H142 3.24 7.91 18.24; H143 2.80 6.62 14.71; H144 2.03 5.18 15.34; H145 3.74 5.48 15.68; C146 -0.53 8.93 20.26; C147 0.75 8.25 19.76; N148 0.66 6.81 19.63; C149 0.56 6.11 20.90; H150 -0.79 8.59 21.27; H151 -1.36 8.70 19.59; H152 -0.40 10.01 20.30; H153 0.99 8.68 18.78; H154 1.59 8.52 20.42; H155 0.58 5.03 20.73; H156 -0.36 6.34 21.44; H157 1.41 6.36 21.56; C158 2.52 3.56 18.37; C159 1.17 3.07 17.88; N160 0.22 4.14 17.65; C161 -1.06 3.59 17.24; H162 3.18 2.72 18.58; H163 2.42 4.14 19.29; H164 3.01 4.19 17.62; H165 0.75 2.36 18.62; H166 1.31 2.48 16.96; H167 -1.50 2.95 18.03; H168 -0.97 2.97 16.34; H169 -1.78 4.38 17.02", "the saddle": "Si84 -0.27 5.95 12.86; N112 -0.55 5.36 14.43; H116 -1.31 4.68 14.38; H120 -1.07 6.29 15.15; Hf121 0.34 5.58 16.69; C122 -1.07 9.65 16.29; C123 -0.96 8.39 15.45; N124 -1.16 7.12 16.18; C125 -2.47 6.99 16.81; H126 -2.07 9.77 16.73; H127 -0.35 9.68 17.10; H128 -0.91 10.53 15.65; H129 0.04 8.34 15.00; H130 -1.66 8.45 14.61; H131 -2.47 6.13 17.48; H132 -2.71 7.86 17.44; H133 -3.27 6.87 16.07; C134 2.85 8.57 16.29; C135 3.05 7.18 16.90; N136 2.23 6.16 16.27; C137 2.87 5.54 15.13; H138 1.86 8.95 16.55; H139 2.92 8.54 15.20; H140 3.59 9.28 16.66; H141 4.11 6.89 16.82; H142 2.83 7.22 17.97; H143 3.10 6.25 14.33; H144 2.21 4.79 14.67; H145 3.80 5.03 15.42; C146 -0.77 7.99 19.93; C147 0.40 7.40 19.13; N148 0.23 6.03 18.70; C149 0.09 5.12 19.82; H150 -0.87 7.51 20.91; H151 -1.71 7.87 19.39; H152 -0.61 9.06 20.11; H153 0.56 8.03 18.25; H154 1.31 7.50 19.74; H155 0.09 4.09 19.47; H156 -0.84 5.27 20.38; H157 0.92 5.24 20.54; C158 2.29 2.90 17.62; C159 0.86 2.47 17.38; N160 0.02 3.57 16.96; C161 -1.38 3.20 16.94; H162 2.91 2.05 17.89; H163 2.35 3.64 18.43; H164 2.72 3.36 16.73; H165 0.46 2.02 18.30; H166 0.84 1.66 16.62; H167 -1.74 2.87 17.92; H168 -1.60 2.39 16.22; H169 -2.01 4.05 16.63", "the path's end": "Si84 -0.28 5.96 12.88; N112 -0.54 5.34 14.42; H116 -1.44 4.86 14.39; H120 -2.31 6.88 15.35; Hf121 -0.03 5.70 16.50; C122 -1.55 9.89 15.87; C123 -1.10 8.50 15.43; N124 -1.77 7.32 16.09; C125 -2.71 7.62 17.19; H126 -2.62 10.06 15.71; H127 -1.33 10.10 16.92; H128 -1.03 10.62 15.26; H129 -0.02 8.42 15.60; H130 -1.25 8.40 14.36; H131 -2.98 6.68 17.68; H132 -2.25 8.25 17.93; H133 -3.63 8.09 16.83; C134 2.78 8.35 16.32; C135 2.83 6.93 16.91; N136 1.97 5.99 16.22; C137 2.67 5.34 15.13; H138 1.84 8.83 16.59; H139 2.84 8.32 15.23; H140 3.60 8.97 16.69; H141 3.87 6.56 16.87; H142 2.56 6.98 17.97; H143 3.05 6.05 14.39; H144 2.01 4.65 14.60; H145 3.53 4.76 15.51; C146 -0.68 8.46 20.01; C147 0.12 8.07 18.77; N148 0.05 6.67 18.38; C149 0.51 5.84 19.48; H150 -0.23 8.07 20.92; H151 -1.71 8.09 19.96; H152 -0.71 9.55 20.11; H153 -0.19 8.68 17.92; H154 1.18 8.36 18.96; H155 0.59 4.80 19.18; H156 -0.16 5.87 20.35; H157 1.51 6.15 19.84; C158 1.71 2.72 17.46; C159 0.20 2.62 17.59; N160 -0.46 3.81 17.10; C161 -1.90 3.66 17.07; H162 2.18 1.79 17.78; H163 2.11 3.54 18.07; H164 1.98 2.92 16.43; H165 -0.08 2.43 18.64; H166 -0.15 1.74 17.03; H167 -2.33 3.46 18.06; H168 -2.23 2.87 16.38; H169 -2.38 4.59 16.70"}, "run_times": ["search for the step's paths with the learned potential PET-MAD and D3(BJ) (169 atoms): 8,458 s on 16 vCPUs (Intel Xeon).", "first guesses at the step's saddles with the learned potential PET-MAD and D3(BJ) (169 atoms): 702 s on 16 vCPUs (AMD EPYC).", "searches for saddles and their ends with a learned potential, and not DFT, 3 runs (169 atoms): 34 to 205 s each on one shared H100.", "turning groups about their bonds, with no energies: 6 s on 4 vCPUs (AMD EPYC).", "relaxations with a learned potential, and not DFT, 2 runs (156 to 169 atoms): 35 to 75 s each on one shared H100.", "checks of the proposed structures with the learned potential PET-MAD and D3(BJ), 2 runs (169 atoms): 161 to 680 s each on 8 vCPUs (AMD EPYC).", "r²SCAN+rVV10 relaxation in our DFT code, with the learned potential PET-MAD choosing the steps, 10 runs (120 to 169 atoms): 54 to 216 s each on 16 vCPUs (AMD EPYC, Intel Xeon).", "r²SCAN+rVV10 single point in our DFT code, with a search for lower electronic states, 13 runs (120 to 169 atoms): 120 to 212 s each on 16 vCPUs (AMD EPYC, Intel Xeon).", "r²SCAN+rVV10 relaxation of a molecule in our DFT code, with the learned potential PET-MAD choosing the steps (49 atoms): 60 s on 16 vCPUs (AMD EPYC).", "r²SCAN+rVV10 single point of a molecule in our DFT code, with a search for lower electronic states (49 atoms): 68 s on 16 vCPUs (AMD EPYC).", "r²SCAN+rVV10 search for saddles and their ends in our DFT code, with the learned potential PET-MAD choosing the steps (169 atoms): 1,992 s on 16 vCPUs (AMD EPYC).", "search for the lowest product with the learned potential PET-MAD and D3(BJ) (169 atoms): 1,151 s on 16 vCPUs (AMD EPYC).", "r²SCAN+rVV10 relaxation of a molecule in our DFT code, with the learned potential PET-MAD choosing the steps, 2 runs (13 atoms): 34 to 48 s each on 8 vCPUs (AMD EPYC, Intel Xeon).", "r²SCAN+rVV10 single point of a molecule in our DFT code, with a search for lower electronic states, 2 runs (13 atoms): 31 to 44 s each on 8 vCPUs (AMD EPYC, Intel Xeon).", "rev-vdW-DF2 single point in our DFT code, with a search for lower electronic states, 2 runs (120 to 156 atoms): 54 to 82 s each on 16 vCPUs (AMD EPYC, Intel Xeon).", "RPBE single point in our DFT code, with a search for lower electronic states, 2 runs (120 to 156 atoms): 48 to 53 s each on 16 vCPUs (AMD EPYC).", "HSE06-D3(BJ) single point in our DFT code, with a search for lower electronic states, 2 runs (120 to 156 atoms): 15 to 17 s each on one H200.", "ωB97M-V single point in our DFT code, with a search for lower electronic states (156 atoms): 29 s on one H200.", "rev-vdW-DF2 single point of a molecule in our DFT code, with a search for lower electronic states (49 atoms): 34 s on 16 vCPUs (AMD EPYC).", "RPBE single point of a molecule in our DFT code, with a search for lower electronic states (49 atoms): 22 s on 16 vCPUs (AMD EPYC).", "HSE06-D3(BJ) single point of a molecule in our DFT code, with a search for lower electronic states (49 atoms): 12 s on one H200.", "ωB97M-V single point of a molecule in our DFT code, with a search for lower electronic states (49 atoms): 25 s on one H200.", "rev-vdW-DF2 single point of a molecule in our DFT code, with a search for lower electronic states (13 atoms): 39 s on 8 vCPUs (AMD EPYC).", "RPBE single point of a molecule in our DFT code, with a search for lower electronic states (13 atoms): 20 s on 8 vCPUs (AMD EPYC).", "HSE06-D3(BJ) single point of a molecule in our DFT code, with a search for lower electronic states (13 atoms): 33 s on 8 vCPUs (AMD EPYC).", "ωB97M-V single point of a molecule in our DFT code, with a search for lower electronic states (13 atoms): 85 s on 8 vCPUs (AMD EPYC).", "ωB97M-V single point in our DFT code, with a search for lower electronic states (120 atoms): 26 s on one H100.", "rev-vdW-DF2 single points on 4 structures in our DFT code, with a search for lower electronic states (169 atoms): 308 s on 16 vCPUs (AMD EPYC).", "RPBE single points on 4 structures in our DFT code, with a search for lower electronic states (169 atoms): 236 s on 16 vCPUs (AMD EPYC).", "HSE06-D3(BJ) single points on 4 structures in our DFT code, with a search for lower electronic states (169 atoms): 63 s on one H200.", "ωB97M-V single points on 4 structures in our DFT code, with a search for lower electronic states (169 atoms): 137 s on one H200.", "r²SCAN+rVV10 force constants by finite differences in our DFT code, 6 runs (49 to 169 atoms): 283 to 1,501 s each on 16 vCPUs (AMD EPYC).", "r²SCAN+rVV10 force constants by finite differences in our DFT code (13 atoms): 264 s on 8 vCPUs (AMD EPYC)."]}